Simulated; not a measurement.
{"formula": "In4Se3", "space_group": "Pnnm", "property": "self-trapping of a carrier as a small polaron", "of": {"carrier": "electron"}, "method": {"name": "r²SCAN+rVV10 supercell at one k-point, searched from several distortions in PBEsol, with the carrier's self-interaction avoided by taking its energy from an orbital of the distorted, neutral cell and its forces from a run with a twentieth of it", "program": "VASP 6.6.1, with our DFT code for the permittivities", "known_error": "In 34 cases in oxides and halides, of which only three were free holes, it agreed with measurement on whether a carrier traps itself."}, "notes": ["A starting distortion around a single atom was calculated for In, and for no other element. A lower state may have been missed, since the starting structures covered three of the four sites of In.", "Only a few of the crystal's bonds and sites were distorted, so a trap elsewhere isn't ruled out."], "caution": "The crystal's structure or ground state is in some doubt; see the notes after the results.", "values": {"trapping_energy_eV": 0.0}, "structure": {"cell": {"a": 12.369, "b": 15.302, "c": 4.099}, "sites": [["In", "4g", 0.0251, 0.1865, 0], ["In", "4g", 0.1048, 0.4253, 0], ["In", "4g", 0.1434, 0.0327, 0], ["In", "4g", 0.1607, 0.7099, 0], ["Se", "4g", 0.3432, 0.4241, 0], ["Se", "4g", 0.3484, 0.0957, 0], ["Se", "4g", 0.3609, 0.7704, 0]], "relaxed_in": "r²SCAN+rVV10", "starting_structure": "a calculated one from the Materials Project"}, "ground_state": {"method": "r²SCAN+rVV10", "program": "our DFT code", "energy_above_hull_meV_per_atom": 9, "magnetic_order": "none"}, "notes_on_the_results": {"notes": ["The supercell has 84 atoms, and its images lie 12.3 Å apart. In that cell, at one mean-value k-point, away from Γ, VASP relaxed six starting distortions with PBEsol, in which none bound the electron, and then the likeliest of them with r²SCAN+rVV10. In r²SCAN+rVV10, at that k-point, the undistorted cell's lowest empty orbital is 67% on In and 33% on Se, counting only what lies within spheres about the atoms, which would miss much of it if it is s-like.", "No self-trapped electron was found. From the likeliest starting structure it spread too far to count as localised in both functionals, even when the forces that it exerts on the atoms were artificially increased. So the trapping energy is given as 0. A large polaron, wider than the cell, isn't ruled out.", "The remaining notes are on the crystal's structure and ground state.", "In r²SCAN+rVV10, a gap as narrow as this crystal's is often half the real one, or less."]}, "run_times": {"this_property": ["Our DFT code, r²SCAN single point (28 atoms, 12 k-points): 23 s on 4 vCPUs (AMD EPYC).", "Our DFT code, r²SCAN single point (28 atoms, 60 k-points): 19 s on 16 vCPUs (AMD EPYC).", "Our DFT code, r²SCAN single point with band energies, 4 runs (28 atoms, 32 k-points): from 16 s (bands at 7 k-points) to 42 s (bands at 70 k-points) on 16 vCPUs (AMD EPYC), summing to 95 s.", "Our DFT code, r²SCAN DFPT permittivity and Born charges with their ground state (28 atoms, 12 k-points): 12 min on 16 vCPUs (AMD EPYC).", "Our DFT code, r²SCAN DFPT Γ-point phonons with their ground state (28 atoms, 12 k-points): 4.1 min on one H100 GPU."]}}